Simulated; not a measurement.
{"formula": "SrF2", "space_group": "Fm-3m", "property": "the optical frequencies, with the atoms that move in each", "method": {"name": "lattice dynamics at Γ, starting from the crystal as relaxed in r²SCAN0", "program": "our DFT code", "run_in": "r²SCAN0", "as_run": ["Our DFT code calculated the vibrations at Γ by perturbation theory in r²SCAN0, for the relaxed crystal."], "in_general": "The harmonic frequencies at the zone centre of the primitive cell are calculated in the ground state's own method and magnetic order, for a metal or an insulator. They leave out the longitudinal shift, anharmonicity and the rest of the zone, so they can't show that a crystal is stable. Against 15 or more crystals' measurements, r²SCAN's and HSE06's highest frequency was typically 2 or 3% off, more if soft. Our DFT code gives the force constants, or VASP the forces on displaced atoms, from which our own scripts take them. The scripts impose the crystal's symmetry and the acoustic sum rule, and find the modes."}, "notes": ["Our DFT code calculated the vibrations at Γ by perturbation theory in r²SCAN0, for the relaxed crystal."], "structure": {"cell": {"a": 5.767}, "sites": [["Sr", "4a", 0, 0, 0], ["F", "8c", 0.25, 0.25, 0.25]], "relaxed_in": "r²SCAN0", "starting_structure": "a measured one from the Crystallography Open Database"}, "values": {"lowest_optical_vibration_at_Γ_in_cm⁻¹": 226, "highest_vibration_at_Γ_without_the_longitudinal_shift_in_cm⁻¹": 293}, "notes_on_the_results": {"notes": ["Optical vibrations at Γ in cm⁻¹, each with the element that has the largest share of its kinetic energy: 226 (×3, 70% F), 293 (×3, 100% F). In a polar crystal these are the transverse frequencies.", "Each element's frequency in cm⁻¹, if one of its atoms moved in every primitive cell, all in step, with the other atoms held, as a root mean square over sites and directions: Sr 125 and F 247. The root mean square of all the frequencies at Γ, with the three acoustic ones as zero, is 214 cm⁻¹."]}, "run_times": {"this_calculation": ["Our DFT code, r²SCAN0 DFPT Γ-point phonons with their ground state (3 atoms, 6×6×6 k-mesh): 22 s on 16 vCPUs (Intel Xeon)."]}}